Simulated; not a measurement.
{"formula": "LaAuAsO", "space_group": "P4/nmm", "property": "band gap", "method": {"name": "HSE06, without phonons or spin–orbit coupling", "program": "dft", "known_error": "In our tests HSE06 closed several narrow gaps, of up to 0.3 eV, and an optical one of 0.75 eV. A zero can also be false where the real crystal has a lower symmetry."}, "notes": ["The calculation keeps the crystal's symmetry, so it could miss a gap that needs orbitals or charges to order, or atoms to pair."], "values": {"band_gap_eV": 0.0, "band_gap_with_spin_orbit_eV": null}, "structure": {"origin_choice": 2, "cell": {"a": 4.212, "c": 8.802}, "sites": [["La", "2c", 0.25, 0.25, 0.3682], ["Au", "2a", 0.75, 0.25, 0], ["As", "2c", 0.25, 0.25, 0.8195], ["O", "2b", 0.75, 0.25, 0.5]], "relaxed_in": "r²SCAN", "starting_structure": "a calculated one from the Open Quantum Materials Database"}, "ground_state": {"method": "r²SCAN", "program": "dft", "energy_above_hull_meV_per_atom": 89, "band_gap_eV": 0.0, "band_gap_with_spin_orbit_eV": 0.0, "magnetic_order": "none"}, "notes_on_the_results": {"notes": ["HSE06 with spin–orbit coupling wasn't run, since so plain a metal would have no gap with it either."]}, "run_times": {"this_property": ["HSE06 single point with band energies (8 atoms, 147 k-points, bands at 8 k-points): 21 s on 16 vCPUs (AMD EPYC)."]}}